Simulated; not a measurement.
{"formula": "ZnMnSnO4", "space_group": "Imma", "property": "orbital make-up of the electronic states", "method": {"name": "r²SCAN+U (U = 1.7 eV on Mn), with Löwdin's projections of the states", "program": "our DFT code", "known_error": "In our tests on eleven compounds of Cr to Ni, VASP's U, which acts on other orbitals than our DFT code's, gave the d states 1 to 9 points more of the valence edge, in one made the lowest empty state another band's, and moved the d states' centre up by up to 0.4 eV and the anion's p down by up to 0.6 in the five where those were compared, while another choice of orbitals often changes a share by 10 to 60% of itself."}, "notes": ["Our DFT code projects the states on free atoms' orbitals, made orthogonal by Löwdin's method, and our own script averages over energy, so counts and shares are approximate.", "A shell's centre is the mean energy of the middle 80% of its filled states, over all its element's atoms, and its marks are the means around their 10% and 90% points. Its count includes its share of the bonds, so a formally empty shell has one too.", "What a shell has below the lowest energy that is counted, as in the 2s bands of N, O and F, is left out, so its count can be short.", "In our tests against measurement (in arXiv:1505.05245 and arXiv:2007.11150), r²SCAN put the d states of Zn and Cd 1.6 to 3.2 eV too high.", "Energies are from the valence-band top, and states are counted down to −12 eV, or −17 for Zn 3d and Sn 5s. A shell may have gaps between its marks, so its centre is a mean and needn't be a level. Weight in a distant band can pull a mark far out, and the centre too.", "The U lowers the filled states of the shell that it acts on and raises the empty ones, so these figures depend on its size.", "The shares of the highest filled and the lowest empty state are means over any states that are degenerate with them. Those within 0.3 eV can differ, since a flatter band nearby can outweigh that state.", "These states are calculated without spin–orbit coupling, which would split Sn 5p.", "The remaining notes are on the crystal's structure and ground state.", "In our tests on oxides of divalent Mn or Ni, the gap in r²SCAN with a U was mostly too narrow, by up to 1.8 eV.", "r²SCAN+U can choose the wrong magnetic order, or give one to a crystal that really has none."], "caution": "Some of these results are doubtful; see the notes after them.", "values": {"filled_shells": {"Zn 3d": {"electrons_per_atom": 9.9, "centre_eV": -6.22, "lower_mark_eV": -7.0, "upper_mark_eV": -4.1}, "Mn 3d": {"electrons_per_atom": 5.2, "centre_eV": -2.79, "lower_mark_eV": -5.4, "upper_mark_eV": -0.5}, "Sn 5s": {"electrons_per_atom": 0.7, "centre_eV": -8.32, "lower_mark_eV": -8.9, "upper_mark_eV": -5.6}, "Sn 5p": {"electrons_per_atom": 0.9, "centre_eV": -5.93, "lower_mark_eV": -7.4, "upper_mark_eV": -4.0}, "O 2p": {"electrons_per_atom": 5.2, "centre_eV": -4.49, "lower_mark_eV": -7.3, "upper_mark_eV": -2.4}}, "shares_within_0.3_eV_of_the_valence_band_top_percent": {"Mn 3d": 50, "O 2p": 45, "Zn 3d": 1, "Sn 5p": 1, "the rest": 4}, "shares_within_0.3_eV_of_the_conduction_band_bottom_percent": {"Sn 5s": 22, "O 2p": 12, "Mn 3d": 1, "Sn 5p": 1, "the rest": 65}, "shares_of_the_highest_filled_state_percent": {"O 2p": 48, "Mn 3d": 48, "Zn 3d": 1, "the rest": 2}, "shares_of_the_lowest_empty_state_percent": {"Sn 5s": 22, "O 2p": 8, "Mn 3d": 1, "the rest": 69}}, "structure": {"cell": {"a": 6.055, "b": 6.308, "c": 8.841}, "sites": [["Zn", "4e", 0, 0.25, 0.6431], ["Mn", "4c", 0.25, 0.25, 0.25], ["Sn", "4a", 0, 0, 0], ["O", "8h", 0, 0.0086, 0.2305], ["O", "8i", 0.2322, 0.25, 0.9992]], "relaxed_in": "r²SCAN+U (U = 1.7 eV on Mn)", "starting_structure": "a calculated one from the Alexandria database"}, "ground_state": {"method": "r²SCAN+U", "program": "our DFT code", "energy_above_hull_meV_per_atom": 26, "magnetic_order": "antiferromagnetic"}, "notes_on_the_results": {"notes": ["The rest of the states lies in shells that aren't named, such as most elements' outer s, or in no orbital, as between the atoms. At the conduction-band bottom it is so large that the named shells are a poor description. Most metals' empty p shells aren't projected on, so their neighbours' counts and shares take in part of that weight.", "The remaining notes are on the crystal's structure and ground state.", "The crystal lies 26 meV per atom above another structure of this formula, one from OQMD in space group P4_122.", "The electrons with a U may settle in several states, and this is the lowest that a search found in this cell."]}, "run_times": {"this_property": ["Our DFT code, r²SCAN+U single point with density of states (28 atoms, 100 k-points, 567-point k-mesh for the density of states, spin-polarised): 97 s on 16 vCPUs (AMD EPYC)."]}}